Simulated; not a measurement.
{"defect": "In in place of Hf", "place": "1.8 Å into the amorphous HfO₂ from interface 1, amorphous InGa₃Zn₂O₈ under amorphous HfO₂", "stack": "amorphous HfO₂ on amorphous InGa₃Zn₂O₈", "series": ["In on the Hf site of amorphous HfO₂ in a stack of amorphous HfO₂ on amorphous InGa₃Zn₂O₈, by its depth at interface 1, amorphous InGa₃Zn₂O₈ under amorphous HfO₂"], "model": "The clean cell has 260 atoms and is 11.0 × 11.0 Å in the plane. It repeats 14 Å of amorphous InGa₃Zn₂O₈ and 12 Å of amorphous HfO₂, with no vacuum. The periodic stack has 14 Å of amorphous InGa₃Zn₂O₈ and 12 Å of amorphous HfO₂, with two abrupt interfaces and no hydrogen. Both glasses were melted and quenched together, with walls to keep their cations from mixing, on the learned potential NEP89, and then annealed on the learned potential PET-MAD, while a restraint kept the layers from polarising along the normal. This one was chosen from 8 that r²SCAN relaxed, by their energies, gaps, built-in fields and odd coordinations. It was quenched as InGaZnO₄, and Ga then replaced half of the In, evenly in depth and on the sites with fewer neighbours. r²SCAN aged it by keeping whichever of 601 local disturbances lowered it, and relaxed its atoms and its period at a fixed area. The glass rearranged on that replacement, with atoms moving by up to 2.3 Å, so a site may have other neighbours than in the InGaZnO₄ stack. It is one model of many possible local structures.", "method": "Plane-wave PAW DFT in our DFT code, with waves that fade out about a cutoff of 510 eV and end at 561, the one k-point (¼, ¼, ¼) and 0.01 eV of Gaussian smearing. The meta-GGA r²SCAN and the screened hybrid HSE06 each relaxed all the atoms, at a fixed lattice. The learned potential PET-MAD, which knows no charge, relaxed 44 starts near this site and proposed 13 forms. Rough neutral single points, and then the relaxed states' orbitals, suggested which charges could be stable with the Fermi level between about 0.3 and 4.5 eV on HSE06's scale below. No charge past ±4 was tried, nor past ±2 in a cell that differs from the clean one only by an O atom or an added H. r²SCAN relaxed the likeliest forms, and some that were built by rule, with the charge +1, 0 or −1. In each charge that it held, it also relaxed any new form among the lowest two that another learned potential found from those forms and 32 or more distortions. That search had two rounds, whose starts and forms are counted together, repeats included. The second had more and other distortions, and handed up to twice as many forms to r²SCAN. HSE06 relaxed the lowest of them and further starts, with the charge +1, 0 or −1. Each charge's lowest state was then solved again, in every functional, with a free spin and a search for lower electronic states. A charge counts only if it stays at the defect. Its periodic images are removed by this study's own solution of Komsa and Pasquarello's model, with a Gaussian charge and a fitted dipole between layers of calculated permittivity, lined up at the far atoms. As a check, HSE06 relaxed each state again in a cell of twice the area, without that search. A layer's band edges are calculated apart, in the same functional on a k-mesh, and lined up by the potential at its inner atoms. They are the bulk material's, and lack a thin layer's confinement, though a monolayer's are those of the lone sheet. A crystal's have r²SCAN's shift from spin–orbit coupling, which nothing else has, and a glass's lie in the tails of its bands. No energy has vibrations or temperature.", "known_errors": "Against 10 measured levels of dangling bonds at Si and SiC under SiO₂, HSE06 was 0.58 eV off on average (28% of the gap). That failed our check, as it did no better between like cases than predicting no change. On Si its +1/0 levels were on average 0.31 eV too low (28%), and its 0/−1 levels 0.13 eV too high (12%). On SiC those of a C adatom over a second-layer C, which may not be the measured centre, were 2.01 eV too high (62%). Against 46 measured levels of main-group defects in bulk crystals, placed in the middle of such stacks' channels, HSE06 gave a value for 43, and was 0.13 eV off on average (7% of the gap). That missed our marks, but beat predicting no change between like cases. Against 24 measured levels of transition metals placed likewise, HSE06 was 0.18 eV off on average (13% of the gap). That passed our check. Against 9 measured levels in insulators, which are less surely assigned, HSE06 gave a value for 7, and was 0.54 eV off on average (8% of the insulator's calculated gap), mostly too low. That missed our marks, but beat predicting no change between like cases. Against 36 measured valence offsets at insulators, HSE06 was 0.73 eV off on average (36% of their size), mostly too low. That missed our marks, but beat predicting no change between like cases. HSE06's isotropic hyperfine couplings were a median of 22% from 9 measured ones. That missed our marks, but beat predicting no change between like cases. A 4×4 k-mesh moved r²SCAN's formation energies of seven defects by up to 0.03 eV (about 1%) in a stack on Si that is 12 Å wide, and a Si vacancy's by 0.18 eV (about 5%) in one of 11 Å. The search for forms had one round unless the method says two, and it can miss a lower one, above all in a glass. After one round, a harder search put some charge over 0.1 eV lower in r²SCAN in 18 of 70 random defects, by 0.55 eV on average (19% of those formation energies) and up to 1.3. After two, a third round did so in 8 of 50 others, by 0.47 eV on average (23% of those formation energies) and up to 1.0. A state with fewer than two unpaired electrons had our DFT code's light search for lower electronic states, and its standard one lowered none of 180 such states. In 139 defects, VASP's r²SCAN levels on the same structures differed by 0.02 eV on average (0.8% of the first layer's HSE06 gap).", "notes": ["In HSE06's charge +1 the stack's own anions have bonded to each other (O88–O202), which takes two holes. A level that makes such a bond may be the stack's own, and the search reaches it beside only some defects.", "The defect may have further levels in its own layer's wider gap, since a charge whose orbital lies in the bands of amorphous InGa₃Zn₂O₈ can't be kept on it here.", "In HSE06 the valence band of amorphous HfO₂ reaches into the gap of amorphous InGa₃Zn₂O₈, to 0.55 eV, so a level or a Fermi level under that lies in that band."], "conventions": "Edges, levels and orbitals count from each functional's own valence edge of amorphous InGa₃Zn₂O₈, where that layer comes nearest to the defect. A formation energy has the Fermi level there, and exchanges atoms with tetragonal In and hcp Hf. A solid element has its r²SCAN structure, a dense k-mesh, and no spin unless it's Cr, Mn, Fe, Co or Ni. A hybrid's energy for a metal is a doubtful zero, as the program often warned there of an unstable state, and its search lowered Co and Ni by 0.1 to 0.3 eV an atom. Atoms keep their numbers in the clean stack. The near atoms' places count from the defect's centre, with z across the layers. Each is at its periodic image nearest that, so a bond may cross the cell's edge. An IAO charge is an atom's charge in our DFT code's intrinsic atomic orbitals. A distortion includes any shift of whole layers against each other, which so small a cell can exaggerate.", "the_site_in_the_clean_stack_in_HSE06": {"atoms": [{"atom": "Hf178", "bonds_angstrom": ["O 2.042", "O 2.060", "O 2.081", "O 2.093", "O 2.116", "O 2.209"], "iao_charge": 1.55}]}, "band_edges_eV": {"HSE06": {"amorphous InGa₃Zn₂O₈": {"valence": 0.0, "conduction": 2.86}, "amorphous HfO₂": {"valence": 0.55, "conduction": 6.1}}, "HISS": {"amorphous InGa₃Zn₂O₈": {"valence": 0.0, "conduction": 3.81}, "amorphous HfO₂": {"valence": 0.59, "conduction": 6.94}}, "TASK": {"amorphous InGa₃Zn₂O₈": {"valence": 0.0, "conduction": 2.71}, "amorphous HfO₂": {"valence": 0.41, "conduction": 5.73}}, "r²SCAN": {"amorphous InGa₃Zn₂O₈": {"valence": 0.0, "conduction": 1.71}, "amorphous HfO₂": {"valence": 0.44, "conduction": 4.88}}}, "lowest held charges as the Fermi level rises through the gap of amorphous InGa₃Zn₂O₈": {"HSE06": ["+1", "−1"], "HISS": ["+1", "−1"], "TASK": ["+1", "−1"], "r²SCAN": ["+1", "−1"]}, "charge_transition_levels": [{"charges": "+1/0", "eV": {"HSE06": 2.12, "HISS": 2.59, "TASK": 1.16, "r²SCAN": 1.08}, "against amorphous InGa₃Zn₂O₈": {"in the gap": ["HSE06", "HISS", "TASK", "r²SCAN"]}, "in_HSE06": {"both_charges_can_be_the_lowest": false, "mass_weighted_distortion_angstrom_root_u": 19.5, "note": "The two charges differ in their bonds, so the distortion and any relaxation energy include that rebonding, which may have a barrier.", "from the edges of amorphous InGa₃Zn₂O₈, eV": {"over_valence": 2.12, "under_conduction": 0.74}, "from the edges of amorphous HfO₂, eV": {"over_valence": 1.58, "under_conduction": 3.98}, "eV in a cell of twice the area": 2.12}}, {"charges": "+1/−1", "eV": {"HSE06": 1.78, "HISS": 2.31, "TASK": 0.67, "r²SCAN": 0.82}, "against amorphous InGa₃Zn₂O₈": {"in the gap": ["HSE06", "HISS", "TASK", "r²SCAN"]}, "in_HSE06": {"both_charges_can_be_the_lowest": true, "mass_weighted_distortion_angstrom_root_u": 17.0, "note": "The two charges differ in their bonds, so the distortion and any relaxation energy include that rebonding, which may have a barrier.", "from the edges of amorphous InGa₃Zn₂O₈, eV": {"over_valence": 1.78, "under_conduction": 1.08}, "from the edges of amorphous HfO₂, eV": {"over_valence": 1.23, "under_conduction": 4.32}, "eV in a cell of twice the area": 1.82}}, {"charges": "0/−1", "eV": {"HSE06": 1.44, "HISS": 2.03, "TASK": 0.19, "r²SCAN": 0.56}, "against amorphous InGa₃Zn₂O₈": {"in the gap": ["HSE06", "HISS", "TASK", "r²SCAN"]}, "in_HSE06": {"both_charges_can_be_the_lowest": false, "mass_weighted_distortion_angstrom_root_u": 19.9, "note": "The two charges differ in their bonds, so the distortion and any relaxation energy include that rebonding, which may have a barrier.", "from the edges of amorphous InGa₃Zn₂O₈, eV": {"over_valence": 1.44, "under_conduction": 1.42}, "from the edges of amorphous HfO₂, eV": {"over_valence": 0.89, "under_conduction": 4.66}, "at the fixed atoms of charge 0": {"vertical_level_eV": 3.32, "relaxation_energy_eV": 1.88}, "eV in a cell of twice the area": 1.52}}], "U = E(q+1) + E(q−1) − 2E(q), in eV, by q": {"0": {"HSE06": -0.69, "HISS": -0.56, "TASK": -0.98, "r²SCAN": -0.52}}, "charge_states": [{"charge": "+1", "formation_energy_eV": {"HSE06": 5.56, "HISS": 5.36, "r²SCAN": 6.39}, "in_HSE06": {"net_spin_moment_mu_B": 0, "atoms": [{"atom": "In261", "bonds_angstrom": {"O113": 2.077, "O117": 2.094, "O137": 2.103, "O193": 2.145, "O97": 2.206}, "iao_charge": 1.17}], "new_bonds_angstrom": {"O88–O202": 1.45, "O97–In261": 2.21, "O113–In261": 2.08, "O117–In261": 2.09, "O137–In261": 2.1, "Hf166–O184": 2.52, "O193–In261": 2.15}, "largest_move_of_a_host_atom_angstrom": {"within 5 Å": 0.66, "beyond": 0.7}, "included_correction_for_periodic_images_eV": -0.05, "near_atoms_angstrom": {"In261": [0.48, -0.09, 0.1], "O117": [-1.39, 0.79, 0.42], "O137": [-0.13, -2.09, -0.16], "O113": [0.95, 0.19, -1.91], "O193": [1.39, 1.85, 0.05], "O97": [2.22, -0.07, 1.45], "O88": [-0.36, 0.05, 2.88], "Hf174": [-2.97, -0.18, -0.38], "Hf144": [2.58, 1.38, -1.69], "O257": [-2.39, -0.02, -2.43], "Hf164": [-2.01, 1.52, 2.34], "Zn57": [0.26, 3.3, -0.98], "O252": [0.85, -2.36, 2.42], "O242": [2.9, -2.12, 0.37], "Hf170": [1.29, -3.34, 0.62], "O114": [-0.28, -2.09, -2.96], "Hf163": [1.65, -0.64, 3.34]}}, "change of HSE06's formation energy in a cell of twice the area, eV": 0.01, "higher_forms_without_the_electronic_search": {"HSE06": [{"eV_higher": 0.16, "net_spin_moment_mu_B": 0, "new_bonds_angstrom": {"Zn60–O213": 2.22, "O88–In261": 2.05, "O97–O242": 1.44, "O113–In261": 2.05, "O117–In261": 2.14, "O137–In261": 2.19, "Hf173–O201": 2.4, "O193–In261": 2.19}, "broken_bonds_angstrom": {"Ga2–O91": 2.66, "Zn60–O109": 2.75, "O97–Hf179": 2.89, "Hf164–O201": 3.12, "Hf166–O221": 3.17}}], "r²SCAN": [{"eV_higher": 0.12, "net_spin_moment_mu_B": 0, "new_bonds_angstrom": {"Zn60–O213": 2.22, "O88–In261": 2.06, "O97–O242": 1.48, "O113–In261": 2.06, "O117–In261": 2.15, "O137–In261": 2.19, "Hf173–O201": 2.44, "O193–In261": 2.2}, "broken_bonds_angstrom": {"Ga2–O91": 2.62, "Zn60–O109": 2.75, "O97–Hf179": 2.86, "Hf164–O201": 3.09}}, {"eV_higher": 0.27, "net_spin_moment_mu_B": 0, "new_bonds_angstrom": {"O64–Hf173": 2.34, "O88–In261": 2.11, "O89–Hf174": 2.3, "O97–O193": 1.51, "O97–In261": 2.29, "O113–In261": 2.05, "O117–In261": 2.08, "O137–In261": 2.09}, "broken_bonds_angstrom": {"Zn57–O193": 2.81, "O97–Hf163": 2.85, "O97–Hf172": 3.14}}, {"eV_higher": 0.47, "net_spin_moment_mu_B": 0, "new_bonds_angstrom": {"O64–Hf173": 2.15, "O88–O117": 1.51, "O88–In261": 2.09, "O89–Hf174": 2.19, "O97–In261": 2.18, "O113–In261": 2.07, "O137–In261": 2.08, "Hf166–O184": 2.53, "O193–In261": 2.15}, "broken_bonds_angstrom": {"O64–Hf180": 2.89, "O88–Hf163": 3.55, "O109–Hf147": 2.97}}]}}, {"charge": "0", "formation_energy_eV": {"HSE06": 7.69, "HISS": 7.95, "r²SCAN": 7.47}, "in_HSE06": {"net_spin_moment_mu_B": 1, "atoms": [{"atom": "In261", "bonds_angstrom": {"O113": 2.084, "O117": 2.084, "O88": 2.102, "O137": 2.132, "O193": 2.174}, "iao_charge": 1.18}, {"atom": "O187", "bonds_angstrom": {"Hf172": 2.143, "Hf165": 2.169, "Hf179": 2.325}, "bond_angles_degrees": [90.7, 111.1, 132.4], "iao_charge": -0.62, "iao_charge_in_the_clean_stack": -0.8}, {"atom": "O97", "bonds_angstrom": {"Hf172": 2.058, "Hf163": 2.109, "Hf179": 2.211}, "bond_angles_degrees": [110.4, 113.2, 119.3], "iao_charge": -0.59, "iao_charge_in_the_clean_stack": -0.77}, {"atom": "O64", "bonds_angstrom": {"Hf146": 2.067, "Hf173": 2.166, "Hf159": 2.2}, "bond_angles_degrees": [97.6, 100.9, 150.9], "iao_charge": -0.8, "iao_charge_in_the_clean_stack": -0.82}, {"atom": "Hf180", "bonds_angstrom": {"O139": 2.059, "O87": 2.073, "O199": 2.075, "O239": 2.09, "O92": 2.177, "O246": 2.209}, "iao_charge": 1.59, "iao_charge_in_the_clean_stack": 1.6}, {"atom": "O89", "bonds_angstrom": {"Hf172": 2.082, "Hf147": 2.102, "Hf174": 2.326}, "bond_angles_degrees": [98.2, 126.5, 134.1], "iao_charge": -0.82, "iao_charge_in_the_clean_stack": -0.81}, {"atom": "Hf173", "bonds_angstrom": {"O139": 2.033, "O136": 2.038, "O229": 2.072, "O210": 2.106, "O64": 2.166, "O243": 2.281}, "iao_charge": 1.54, "iao_charge_in_the_clean_stack": 1.55}, {"atom": "O109", "bonds_angstrom": {"Zn60": 1.947, "Hf171": 1.961, "Hf170": 2.096}, "bond_angles_degrees": [95.7, 123.2, 134.2], "iao_charge": -0.92, "iao_charge_in_the_clean_stack": -0.94}], "new_bonds_angstrom": {"O64–Hf173": 2.17, "O88–In261": 2.1, "O89–Hf174": 2.33, "O113–In261": 2.08, "O117–In261": 2.08, "O137–In261": 2.13, "O193–In261": 2.17}, "broken_bonds_angstrom": {"O64–Hf180": 2.96, "O89–Hf173": 2.93, "O109–Hf147": 3.0}, "largest_move_of_a_host_atom_angstrom": {"within 5 Å": 0.54, "beyond": 0.51}, "hirshfeld_spins": {"O187": 0.48, "O97": 0.43}, "hyperfine_couplings_MHz": [{"atom": "O187", "isotope": "O-17", "isotropic": -47.9, "principal_values": [-218.7, 36.9, 38.0]}, {"atom": "O97", "isotope": "O-17", "isotropic": -47.8, "principal_values": [-204.5, 30.1, 31.1]}, {"atom": "O131", "isotope": "O-17", "isotropic": -7.9, "principal_values": [-17.9, -3.0, -2.9]}, {"atom": "In261", "isotope": "In-115", "isotropic": -16.8, "principal_values": [-17.2, -17.0, -16.1]}], "included_correction_for_periodic_images_eV": 0.0, "near_atoms_angstrom": {"In261": [0.0, 0.0, 0.0], "O113": [0.78, 0.22, -1.92], "O117": [-1.9, 0.84, 0.17], "O88": [-0.22, 0.1, 2.09], "O137": [-0.19, -2.11, -0.24], "O193": [1.39, 1.66, 0.16], "O97": [2.65, -0.11, 1.72], "Hf144": [2.44, 1.39, -1.64], "Hf164": [-1.91, 1.33, 2.3], "O252": [0.96, -2.31, 2.35], "Hf174": [-3.45, -0.39, -0.3], "Hf170": [1.24, -3.32, 0.57], "Hf163": [1.33, -0.52, 3.31], "O257": [-2.67, -0.36, -2.43], "O242": [2.94, -2.17, 0.33], "Zn57": [0.25, 3.52, -1.01], "O114": [-0.27, -2.12, -3.01], "O210": [-2.97, -2.34, -0.59], "Hf179": [2.94, 2.08, 1.51], "O139": [-2.6, -3.07, 2.23], "Hf147": [4.0, -2.09, -1.39], "Hf172": [4.29, -1.35, 1.68], "O92": [-1.68, -2.13, 4.37], "O187": [4.47, 0.63, 2.48], "Hf146": [-2.54, 4.49, 0.86], "O109": [2.65, -4.56, -0.37], "O229": [-2.51, -4.75, -0.27], "Hf173": [-3.91, -3.64, 0.78], "Zn60": [1.68, -4.72, -2.05], "O89": [5.45, -1.36, -0.05], "O239": [-1.38, 5.35, 2.53], "Hf180": [-2.09, -4.21, 3.87], "O243": [-5.11, -2.52, 2.37], "Hf165": [4.05, 1.46, 4.44], "O87": [-0.18, -4.4, 4.65], "Hf171": [3.88, 5.27, 0.62], "O246": [-3.99, -3.29, 4.53], "O136": [5.39, -4.37, -0.07], "Hf159": [-5.06, 3.88, 2.88], "O64": [-3.95, -5.47, 1.94], "O199": [-2.44, -5.4, 5.54]}}, "change of HSE06's formation energy in a cell of twice the area, eV": 0.01, "higher_forms_without_the_electronic_search": {"HSE06": [{"eV_higher": 0.24, "net_spin_moment_mu_B": 1, "new_bonds_angstrom": {"O88–In261": 2.29, "O97–In261": 2.28, "O113–In261": 2.11, "O117–In261": 2.13, "O137–In261": 2.13, "O193–In261": 2.15}}], "r²SCAN": [{"eV_higher": 0.07, "net_spin_moment_mu_B": 1, "new_bonds_angstrom": {"O88–In261": 2.2, "O97–In261": 2.32, "O113–In261": 2.12, "O117–In261": 2.15, "O137–In261": 2.15, "O193–In261": 2.16}}]}}, {"charge": "−1", "formation_energy_eV": {"HSE06": 9.12, "HISS": 9.98, "r²SCAN": 8.03}, "in_HSE06": {"net_spin_moment_mu_B": 0, "atoms": [{"atom": "In261", "bonds_angstrom": {"O88": 2.091, "O137": 2.109, "O113": 2.141, "O193": 2.177, "O117": 2.244, "O97": 2.33}, "iao_charge": 1.14}, {"atom": "Zn57", "bonds_angstrom": {"O73": 1.932, "O85": 1.941, "O117": 2.095, "O193": 2.127}, "bond_angles_degrees": [87.4, 87.6, 91.7, 97.7, 125.9, 145.5], "iao_charge": 1.52, "iao_charge_in_the_clean_stack": 1.52}, {"atom": "O237", "bonds_angstrom": {"Ga15": 1.921, "Zn60": 1.968, "Hf144": 2.04}, "bond_angles_degrees": [93.7, 98.6, 157.2], "iao_charge": -0.95, "iao_charge_in_the_clean_stack": -0.95}, {"atom": "Zn60", "bonds_angstrom": {"O237": 1.968, "O72": 1.969, "O109": 1.977, "O82": 2.154}, "bond_angles_degrees": [76.7, 79.8, 108.0, 117.2, 134.4, 140.8], "iao_charge": 1.52, "iao_charge_in_the_clean_stack": 1.51}, {"atom": "O259", "bonds_angstrom": {"Zn58": 1.907, "Hf147": 2.053, "In23": 2.09}, "bond_angles_degrees": [99.8, 105.7, 121.2], "iao_charge": -0.98, "iao_charge_in_the_clean_stack": -1.08}, {"atom": "O109", "bonds_angstrom": {"Hf171": 1.975, "Zn60": 1.977, "Hf170": 2.102}, "bond_angles_degrees": [102.7, 117.0, 117.9], "iao_charge": -0.92, "iao_charge_in_the_clean_stack": -0.94}, {"atom": "Hf147", "bonds_angstrom": {"O91": 1.95, "O63": 1.975, "O242": 2.014, "O259": 2.053, "O89": 2.15}, "iao_charge": 1.52, "iao_charge_in_the_clean_stack": 1.51}], "new_bonds_angstrom": {"Zn57–O117": 2.09, "Zn60–O237": 1.97, "O88–In261": 2.09, "O97–In261": 2.33, "O113–In261": 2.14, "O117–In261": 2.24, "O137–In261": 2.11, "O193–In261": 2.18}, "broken_bonds_angstrom": {"Zn57–O237": 2.82, "Zn60–O259": 3.26, "O109–Hf147": 3.13}, "largest_move_of_a_host_atom_angstrom": {"within 5 Å": 0.94, "beyond": 1.03}, "included_correction_for_periodic_images_eV": 0.07, "near_atoms_angstrom": {"In261": [0.37, -0.18, 0.18], "O117": [-1.51, 1.02, -0.04], "O113": [0.88, 0.18, -1.86], "O88": [-0.29, 0.09, 2.15], "O193": [1.3, 1.78, 0.07], "O137": [-0.13, -2.19, -0.24], "O97": [2.31, -0.15, 1.47], "Zn57": [-0.43, 2.63, -0.83], "Hf174": [-3.07, -0.17, -0.47], "Hf164": [-1.85, 1.47, 2.27], "Hf144": [2.47, 1.47, -1.67], "O252": [0.89, -2.39, 2.32], "Hf163": [1.31, -0.55, 3.29], "O257": [-2.53, -0.09, -2.55], "O114": [-0.32, -2.15, -2.99], "Hf170": [1.31, -3.44, 0.52], "O242": [2.97, -2.27, 0.3], "O73": [-0.86, 3.61, 0.78], "In23": [1.58, -1.01, -3.45], "O91": [3.56, -0.28, -2.13], "O237": [1.98, 3.41, -2.08], "O259": [2.42, -2.72, -2.59], "O85": [-1.09, 3.93, -2.11], "Hf147": [3.98, -2.05, -1.43], "O72": [0.14, -4.66, -0.73], "O109": [2.66, -4.71, -0.46], "O89": [5.5, -1.55, 0.0], "Zn60": [1.49, 5.28, -1.7], "Ga15": [3.55, 3.9, -3.08], "Zn58": [2.72, -3.76, -4.15], "Hf171": [3.9, 5.25, 0.68], "O63": [5.24, -3.1, -2.53], "O82": [2.36, 5.39, -3.67]}}, "change of HSE06's formation energy in a cell of twice the area, eV": 0.09, "higher_forms_without_the_electronic_search": {"HSE06": [{"eV_higher": 0.11, "net_spin_moment_mu_B": 0, "new_bonds_angstrom": {"O88–In261": 2.09, "O97–In261": 2.46, "O113–In261": 2.11, "O117–In261": 2.16, "O137–In261": 2.15, "O193–In261": 2.16}}], "r²SCAN": [{"eV_higher": 0.14, "net_spin_moment_mu_B": 0, "new_bonds_angstrom": {"O88–In261": 2.1, "O97–In261": 2.45, "O113–In261": 2.12, "O117–In261": 2.17, "O137–In261": 2.15, "O193–In261": 2.16}}, {"eV_higher": 0.17, "net_spin_moment_mu_B": 0, "new_bonds_angstrom": {"O64–Hf173": 2.22, "O88–In261": 2.11, "O89–Hf174": 2.39, "O113–In261": 2.12, "O117–In261": 2.13, "O137–In261": 2.13, "O193–In261": 2.17}, "broken_bonds_angstrom": {"O109–Hf147": 3.05}}]}}], "to_add_to_HSE06's_formation_energies_eV": {"with Hf from amorphous HfO₂ that is in equilibrium with the element O": -10.39}, "agreement_of_the_functionals": {"formation_energies_of_one_sign": "3 of 3"}, "run_times": ["r²SCAN relaxation in our DFT code, 4 runs (260 atoms): 227 to 853 s each on 16 vCPUs (AMD EPYC, AMD EPYC 9755, Intel Xeon).", "search of the defect's forms with the learned potential PET-MAD, 2 runs (260 atoms): 212 to 238 s each on 16 vCPUs (AMD EPYC).", "r²SCAN single point with a search for lower states in our DFT code (260 atoms): 201 s on 32 vCPUs (AMD EPYC).", "r²SCAN rough single points on the proposed forms in our DFT code, 3 runs (260 atoms): 120 to 279 s each on 16 vCPUs (AMD EPYC, Intel Xeon 6975P-C).", "r²SCAN relaxation in our DFT code, 14 runs (260 atoms): 15 to 57 s each on one H100.", "relaxations with a learned potential, and not DFT, 6 runs (260 atoms): 4 to 15 s each on one shared H100.", "r²SCAN single point with a search for lower states in our DFT code, 4 runs (260 atoms): 19 to 21 s each on one H100.", "HSE06 relaxation in our DFT code (260 atoms): 405 s on 32 vCPUs (AMD EPYC).", "HSE06 single point with a search for lower states in our DFT code (260 atoms): 1,134 s on 32 vCPUs (AMD EPYC).", "HSE06 relaxation in our DFT code, 10 runs (260 to 520 atoms): 21 to 179 s each on one H100.", "HSE06 single point with a search for lower states in our DFT code, 4 runs (260 atoms): 58 to 67 s each on one H100.", "HISS single point with a search for lower states in our DFT code, 3 runs (260 atoms): 77 to 85 s each on one H100.", "HISS single point with a search for lower states in our DFT code (260 atoms): 1,857 s on 32 vCPUs (Intel Xeon).", "TASK single point with a search for lower states in our DFT code, 3 runs (260 atoms): 18 to 20 s each on one H100.", "TASK single point with a search for lower states in our DFT code (260 atoms): 219 s on 32 vCPUs (AMD EPYC).", "HSE06 relaxation in our DFT code (520 atoms): 54 s on one H200."]}